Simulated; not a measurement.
{"formula": "GaTi4S8", "space_group": "F-43m", "property": "electric field gradients and quadrupole couplings", "method": {"name": "r²SCAN", "program": "dft", "known_error": "In our tests on 74 crystals, none a known magnet or with a U, 83 quadrupole couplings lay typically 10% from the measured ones, but small ones can be far off, and in four salts with nearly degenerate d orbitals Fe's Mössbauer splittings were mostly 1.6 to 3 times too large."}, "notes": ["The gradients are for atoms at rest. Vzz is the tensor's principal value of largest size. A coupling is the size of eQVzz/h, for the isotope's tabulated quadrupole moment Q (Stone, IAEA, INDC(NDS)-0833, 2021). A site's number counts its element's sites in the structure's order.", "The gradients are those of the magnetic state, whose order, uneven filling of the orbitals or slight distortion can give a site a gradient or an asymmetry that the structure's symmetry forbids. Where it makes a site's atoms differ, the largest is given. An NQR line leaves out the hyperfine field of that order, which would split it.", "The remaining notes are on the crystal's structure and ground state.", "Without a U, r²SCAN can turn an insulating sulfide or selenide with moments into a metal, as r²SCAN did GaV₄S₈ in our tests, though most such metals had no gap in HSE06 either.", "r²SCAN can give a metal moments that are too large, or that the real one lacks, and can choose the wrong order."], "caution": "Some of these results are doubtful; see the notes after them.", "structure": {"cell": {"a": 9.998}, "sites": [["Ga", "4a", 0, 0, 0], ["Ti", "16e", 0.3873, 0.3873, 0.3873], ["S", "16e", 0.1324, 0.1324, 0.1324], ["S", "16e", 0.6241, 0.6241, 0.6241]], "relaxed_in": "r²SCAN", "starting_structure": "a calculated one from the Materials Project"}, "values": {"sites": {"Ga": {"Vzz_1e21_V_per_m2": -0.08, "asymmetry": 0.0, "isotope": "69Ga", "quadrupole_coupling_size_MHz": 0.334, "highest_NQR_line_MHz": 0.167}, "Ti": {"Vzz_1e21_V_per_m2": 1.8, "asymmetry": 0.03, "Vzz_axis": "along ⟨111⟩", "isotope": "49Ti", "quadrupole_coupling_size_MHz": 10.7, "highest_NQR_line_MHz": 2.3}, "S1": {"Vzz_1e21_V_per_m2": 8.31, "asymmetry": 0.0, "isotope": "33S", "quadrupole_coupling_size_MHz": 13.9, "highest_NQR_line_MHz": 6.97}, "S2": {"Vzz_1e21_V_per_m2": -0.36, "asymmetry": 0.03, "isotope": "33S", "quadrupole_coupling_size_MHz": 0.596, "highest_NQR_line_MHz": 0.298}}}, "ground_state": {"method": "r²SCAN", "program": "dft", "energy_above_hull_meV_per_atom": 0, "magnetic_order": "antiferromagnetic"}, "notes_on_the_results": {"notes": ["At Ga, S1 and S2, a coarser mesh of k-points may change the gradient by up to a quarter, or by 0.04 × 10²¹ V/m² where it is small."]}, "run_times": {"this_property": ["r²SCAN single point with electric field gradients, 2 runs (26 atoms, spin-polarised): 29 s (108 k-points) and 2.0 min (216 k-points) on 16 vCPUs."]}}